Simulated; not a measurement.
{"formula": "MgZr6Zn2", "space_group": "C2/m", "property": "Bader charges", "method": {"name": "r²SCAN, with Bader's analysis of the density", "program": "our DFT code", "known_error": "In our tests on over 100 crystals, our DFT code's and VASP's mean charges of an element differed by 0.01 e in the median, and by about 0.3 e at most, in perchlorates, where our DFT code's match a calculation with all the electrons."}, "notes": ["Sites are numbered by element in the order of the structure's list, and are given only where an element's atoms differ by 0.05 e or more.", "A Bader charge is not an oxidation state: in a salt it's usually smaller, and in an alloy it also counts how the atoms share the space.", "Our own script averages the atoms' charges, and gives any maximum of the density on a bond between two like atoms of a non-metal or metalloid to those atoms.", "Electrons between the atoms, as in an electride, count as an atom's unless the density has a maximum there."], "values": {"mean_charges_e": {"Mg": 1.47, "Zr": 0.25, "Zn": -1.5}, "charges_of_unlike_sites_e": {"Zr1": 0.39, "Zr2": 0.15, "Zr3": 0.22}, "mean_basin_volumes_Å3": {"Mg": 6.5, "Zr": 22.2, "Zn": 24.5}}, "structure": {"cell": {"a": 11.566, "b": 3.219, "c": 10.534, "beta": 106}, "sites": [["Mg", "2a", 0, 0, 0], ["Zr", "4i", 0.0275, 0, 0.3495], ["Zr", "4i", 0.3116, 0, 0.4029], ["Zr", "4i", 0.3197, 0, 0.121], ["Zn", "4i", 0.3631, 0, 0.8154]], "relaxed_in": "r²SCAN", "starting_structure": "a calculated one from the Alexandria database"}, "ground_state": {"method": "r²SCAN", "program": "our DFT code", "energy_above_hull_meV_per_atom": 87, "magnetic_order": "none"}, "run_times": {"this_property": ["Our DFT code, r²SCAN single point with Bader charges (9 atoms, 540 k-points): 18 s on 16 vCPUs (Intel Xeon)."]}}